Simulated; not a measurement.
{"formula": "K2CdSb(SH)S3", "space_group": "P-1", "property": "lattice thermal conductivity", "of": {"temperature_K": 600}, "method": {"name": "the phonons' Boltzmann equation with three-phonon, four-phonon and isotope scattering, and wave-like tunnelling between branches, on forces from r²SCAN+rVV10", "program": "The DFT code, phono3py 4.13 and FourPhonon 1.3, with our own scripts for the force constants", "known_error": "In our tests near 300 K, some in PBEsol, crystals that were too anharmonic for this method or had imaginary modes came out at 0.3 to 4 times the measured value."}, "notes": ["The crystal is taken as perfectly ordered, and any mixing of its elements on one kind of site, as in a solid solution, would usually lower the conductivity, and greatly if their masses differ widely.", "An element's sites are numbered in the order in which the structure lists them.", "Wavevectors q are in the reciprocal axes of the conventional cell.", "The values leave out spin–orbit coupling.", "The remaining notes are on the crystal's structure and ground state.", "The gap in r²SCAN+rVV10 is typically 20 to 30% too narrow, by our tests."], "caution": "Some of these results are doubtful; see the notes after them.", "structure": {"cell": {"a": 7.195, "b": 7.477, "c": 8.756, "alpha": 77.16, "beta": 88.62, "gamma": 87.39}, "sites": [["K", "2i", 0.203, 0.1533, 0.0564], ["K", "2i", 0.2613, 0.8798, 0.5741], ["Cd", "2i", 0.2591, 0.6157, 0.2042], ["Sb", "2i", 0.2605, 0.3786, 0.6146], ["H", "2i", 0.3842, 0.6365, 0.8766], ["S", "2i", 0.0012, 0.1841, 0.7065], ["S", "2i", 0.2064, 0.602, 0.9217], ["S", "2i", 0.3133, 0.2923, 0.362], ["S", "2i", 0.4892, 0.1658, 0.7631]], "relaxed_in": "r²SCAN+rVV10", "starting_structure": "a calculated one from the Open Quantum Materials Database"}, "values": {"conductivity_W_per_m_K": null}, "ground_state": {"method": "r²SCAN+rVV10", "program": "dft", "energy_above_hull_meV_per_atom": 0, "magnetic_order": "none"}, "notes_on_the_results": {"notes": ["The conductivity isn't settled, since in displacements as large as thermal motion's at 600 K the cubic forces are 34.8% of the harmonic ones, and we trust force constants of the lattice at rest only up to 30%. The fitted force constants give no imaginary phonon.", "The calculation gives its phonons a mean width of 30.2% of their frequencies, counting none as over 100%, which is too wide for the method, whose limit is 8%. That width may be the method's error, since the crystal has stiff bonds, with phonons up to 2616 cm⁻¹, and where such bonds swing, as in a molecular ion, this method can overstate four-phonon scattering. Without four-phonon scattering, whose calculated rates are unsure once they are so high, the mean width would be 7.1%. The solution itself came to 0.59 W/(m K), as a mean over directions. That and the figures below may be far off, and count as no values. In our tests, crystals that were too anharmonic mostly came out at 0.4 to 0.9 times their measured conductivities, but CuI at 4 times. The force constants were fitted to the forces in 142 randomly displaced supercells, with Born charges found by perturbation theory with r²SCAN.", "By direction, the solution came to 0.93 W/(m K) along a, 0.35 along b and 0.45 along c, and its principal values are 0.33, 0.45 and 0.98. The lowest lies 14° from b.", "The heat capacity is 1.54 MJ/(m³ K). In displacements as large as classical thermal motion's, the cubic forces are 35% of the harmonic ones. The strongest bonds set that figure, which says little of a loosely held atom. Over all the modes, most of which carry little heat, the phonons' widths are on average 30.2% of their frequencies, and would be 7.1% without four-phonon scattering. Four-phonon collisions make 30% of the scattering of those that carry the heat.", "Half of the heat is carried by phonons below 25 cm⁻¹, and nine tenths below 78, in a spectrum that reaches 2616 and whose widest gap runs from 567 to 2614. Half is carried by free paths of over 7.0 nm, in modes that hold 0.39% of the heat capacity. Half is carried by phonons that are faster than 1.7 km/s, and half by those that live longer than 3.4 ps. These medians follow whichever modes still carry the heat, so more scattering can raise them. Those figures are of the mean over directions. In the worst one, half of the heat is carried by modes that hold 0.19% of the heat capacity, and the carriers' velocities have a median component that way of 1.3 km/s, and their lifetimes a median of 3.8 ps. In the best, those are 0.33%, 1.3 km/s and 3.1 ps.", "By frequency, in steps of 20 cm⁻¹ from zero, the shares of the heat are 33, 45, 10, 3, 3, 2 and 1%, with 4% above 140. By branch, counted from the lowest at each wavevector, the first 6 carry 25, 30, 26, 4, 1 and 1%, and the other 48 together 13%.", "These are the 8 modes with the largest shares of the heat on this mesh of 441 wavevectors, each with its number of equivalent wavevectors, its frequency, speed and lifetime, and their joint share: branch 3 at q = (1/9, 0, 0), ×2, 20 cm⁻¹, 3.6 km/s, 13 ps, 5.8%; branch 3 at q = (0, 1/7, 0), ×2, 23 cm⁻¹, 3.4 km/s, 5.7 ps, 2.9%; branch 3 at q = (0, 0, 1/7), ×2, 21 cm⁻¹, 3.6 km/s, 5.5 ps, 2.7%; branch 2 at q = (0, 1/7, 0), ×2, 12 cm⁻¹, 1.7 km/s, 14 ps, 1.9%; branch 2 at q = (0, 0, 1/7), ×2, 10 cm⁻¹, 1.9 km/s, 13 ps, 1.8%; branch 1 at q = (1/9, 0, 0), ×2, 8 cm⁻¹, 1.7 km/s, 18 ps, 1.8%; branch 3 at q = (0, 1/7, 1/7), ×2, 25 cm⁻¹, 3.1 km/s, 4.4 ps, 1.8%; branch 2 at q = (1/9, 0, 1/7), ×2, 17 cm⁻¹, 2.1 km/s, 12 ps, 1.7%. The modes nearest Γ also stand for the longer waves that the mesh misses, so their shares, and those of the lowest frequencies, depend on the mesh. The four-phonon rates are sampled at random, so the lifetime and share of a mode that is scattered mostly that way can be far off.", "It would be 22% higher without four-phonon scattering, the same with one isotope of each element, and the same by relaxation times, which treat every collision as resisting the flow. Tunnelling between modes gives 68% of it, or 0.40 W/(m K), which is left out of the shares of the heat above. Our own correction for the longest sound waves, which phono3py's mesh samples poorly, gives 6% of the conductivity. In grains of 100 nm, whose walls scatter every phonon, it is 0.57 W/(m K), or 97% as much. That includes 0.40 W/(m K) of tunnelling, which was calculated again with the walls' scattering added to the modes' widths. Of the heat in those grains, tunnelling aside, half is carried below 27 cm⁻¹ and nine tenths below 85, and the lowest three branches carry 79%. With tunnelling, the conductivity within such a grain is 0.91 W/(m K) along a, 0.33 along b and 0.44 along c. Tunnelling isn't calculated again for the mean values without four-phonon scattering and with one isotope of each element, but is held at 0.40 W/(m K).", "By the fitted force constants, the lowest optical mode at Γ is 40 cm⁻¹, with 50% of its kinetic energy on Cd, 22% on Sb and 21% on S (11% on S4); and the lowest mode of the waves that double the cell, at q = (0, 0, 1/2), is 26 cm⁻¹, moving the atoms mostly along a, with 36% of its kinetic energy on Cd, 30% on Sb, 23% on S and 11% on K. Under 40 cm⁻¹ the fit can be off by tens of cm⁻¹, and can hide a weak instability. A mode can be low because its atoms are heavy, so these shares needn't show which atom is held most loosely.", "At 600 K its phonons are strongly damped. Heat then also shifts their frequencies, which is left out, and can change the value by a third or more. The widths and the four-phonon share may be too high, and the conductivity too low, since the crystal has stiff bonds, with phonons up to 2616 cm⁻¹, and where such bonds swing, as in a molecular ion, this method can overstate four-phonon scattering. Hydrogen's zero-point motion is large, and its effect on the force constants is left out. In our test, r²SCAN gave LiH 1.5 times its measured conductivity, and NaH 3 times a pressed pellet's.", "A separate calculation of its harmonic spectrum, by frozen waves, found no imaginary mode at its own wavevectors."]}, "run_times": {"this_property": ["Drawing of randomly displaced supercells: 2 s on 4 vCPUs (AMD EPYC).", "r²SCAN+rVV10 single point, 146 runs: from 7 s (54 atoms, 4 k-points) to 36 s (90 atoms, 9 k-points) on 16 vCPUs, summing to 39 min.", "r²SCAN DFPT permittivity and Born charges with their ground state (18 atoms, 24 k-points, further k-points of its own for the field's response): 34 s on 16 vCPUs (AMD EPYC).", "phono3py and FourPhonon, phonon Boltzmann transport with three-phonon scattering and randomly sampled four-phonon processes, after a fit of force constants to given forces (18 atoms, 441 three-phonon q-points): 14 min on 16 vCPUs (AMD EPYC).", "Together these used 14 vCPU-hours."]}}